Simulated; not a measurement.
{"formula": "LiCl·H2O", "space_group": "Cmcm", "property": "band gap under pressure", "method": {"name": "r²SCAN, from cells of slightly less and more volume with the shape and atoms relaxed, at 0 K", "program": "dft", "known_error": "In our tests of r²SCAN on nine mostly stiff crystals without moments, the gap's dE/d ln V was on average 1.0 eV from the measured one and its dE/dP 7 meV per GPa, though a soft crystal's error per GPa can be many times that."}, "notes": ["The remaining notes are on the crystal's structure and ground state.", "The gap in r²SCAN is typically 20 to 30% too narrow, by our tests."], "structure": {"cell": {"a": 7.592, "b": 7.681, "c": 7.591}, "sites": [["Li", "4a", 0, 0, 0], ["Li", "4c", 0, 0.3197, 0.25], ["O", "8f", 0, 0.2652, 0.507], ["H", "16h", 0.1004, 0.3147, 0.5705], ["Cl", "8g", 0.2389, 0.0248, 0.25]], "relaxed_in": "r²SCAN", "starting_structure": "a measured one from the Crystallography Open Database"}, "values": {"gap_slope_with_pressure_meV_per_GPa": 132, "gap_slope_with_log_volume_eV": -3.93, "least_direct_gap_slope_with_log_volume_eV": -3.93, "hydrostatic_bulk_modulus_GPa": 29.8}, "ground_state": {"method": "r²SCAN", "program": "dft", "energy_above_hull_meV_per_atom": 0, "band_gap_eV": 6.17, "magnetic_order": "none"}, "notes_on_the_results": {"notes": ["With 2% less and more volume (steps of 0.02 in ln V), and the shape and atoms relaxed, the pressure changes by +0.62 and −0.57 GPa, which is a bulk modulus of 29.8 GPa. Each 1% of volume changes a by 0.32%, b by 0.42% and c by 0.25%.", "The r²SCAN gap changes by +79 meV when squeezed and by −78 meV when stretched, so dE/d ln V is −3.93 eV and dE/dP is 131.8 meV per GPa.", "The gap stays direct, so the least direct gap has nearly the same slope."]}, "run_times": {"this_property": ["r²SCAN relaxation in a fixed cell, 8 runs (20 atoms, 192 k-points): from 7 s (2 steps) to 12 s (5 steps) on 16 vCPUs (AMD EPYC), summing to 77 s.", "r²SCAN single point with band energies, 3 runs (20 atoms, 36 k-points, bands at 40 k-points): 9 to 11 s each on 4 vCPUs (AMD EPYC), summing to 29 s.", "Together these used 22 vCPU-minutes."]}}